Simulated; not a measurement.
{"fragment": "AlI3", "formula": "AlI3", "covered_by": "acac*, 4 in the cell, or 2.2 a nm²", "abbreviations": {"acac": "acetylacetonate, C5H7O2"}, "face": "θ-CuAl₂(001)", "about": "Part of a network of reactions for the thermal atomic layer deposition of CuAl2 on itself. The slab was cut from the crystal at rev-vdW-DF2's lattice (a = 6.044, c = 4.870 Å), and is 7.1 Å thick, with its lowest 55% of atoms held and Al outermost. In rev-vdW-DF2 it had the lowest surface energy of 29 endings of 9 low-index faces that aren't polar, each in its smallest cell, at chemical potentials midway between those of the film's equilibria with its two neighbouring solids. In rev-vdW-DF2's tests of this slab with Cl, CO and an adatom, a finer k-mesh than the energies' moved an energy of adsorption by up to 0.07 eV (5.8%), a wider cell (where the site was the same) by 0.02 eV (1.8%), and more held layers by 0.10 eV (8.0%), where the percentages are of those energies' mean size. The film is taken to be this form of the crystal, though it may grow in another, or be amorphous.", "method": "Plane-wave PAW DFT in our DFT code. rev-vdW-DF2 made the structures and vibrations, from starts that learned potentials proposed, and r²SCAN+rVV10, optB88-vdW and RPBE are single points on those structures. optB88-vdW is close kin to rev-vdW-DF2, so their agreement shows little. RPBE has no dispersion, so it binds large fragments too weakly, to the slab and to each other. A star marks what is adsorbed. Energies are electronic, with no zero-point energy unless they say so. PET-MAD ran with D3 dispersion. The slab is Al80Cu30, with its lowest 60 atoms held, in a cell of 1.83 nm² by 27.5 Å, with a dipole correction. Its k-mesh is 2×2 shifted for structures and 3×3 for energies, which are extrapolated from a Gaussian smearing of 0.2 eV. Each energy had a search for lower electronic states. rev-vdW-DF2's also tested for a magnet, and the other methods have spin only where it found one. In a bond or a structure the slab's atoms are marked (s) and the layer's (l), and z is from the slab's highest atom under the layer alone. Atoms count as bonded within 1.22 times the sum of their covalent radii plus 0.1 Å, and hollows of different stacking aren't told apart. Wavenumbers are with the slab held still, so by the reduced mass the stretch of a bond to one of its atoms is too low, by up to about half where that atom is much the lighter. The layer is held still too, so the stretch of a heavy atom's bond to one of its light atoms can be several times too low. The layer's copies are spectators, and whatever the equation names is added to them. Every structure has that same count, which stay whole on the slab but are arranged anew, and its energy is taken against the layer alone, as its own search arranged it, which needn't be the lowest way. What is added can squeeze the spectators into the rest of a small cell, which can cost more than on a wide face at this coverage. Only a metal atom that is added, bare or in a complex, may bond to spectators, and not if one of its ligands is their like. Any other bond to one counts as another species, and so as another step. Whether such a layer would form, or last at a process's temperature, isn't tested here.", "the_layer_alone_in_rev-vdW-DF2": {"copies_by_their_bonds": {"C to 1 Al; O to 1 Al; O to 2 Al": 4}}, "known_errors": ["Against 9 binding energies of H, O and small molecules on Ru, Rh and Ir, derived from measurements, the mean absolute error was 0.33 eV (29% of the mean size) in rev-vdW-DF2, 0.49 (43%) in r²SCAN+rVV10, 0.33 (29%) in optB88-vdW and 0.29 (25%) in RPBE. In rev-vdW-DF2, all of them were too strong. RPBE's error is mostly that of NH₃ and two alkanes, which it binds too weakly or not at all. In rev-vdW-DF2, 7 differences between them of over 0.2 eV (0.61 on average) were 25% off, and 100% had the right sign. So rev-vdW-DF2 missed our pass mark (0.2 eV and 25%, with differences under 50% off and 85% right in sign). Trends between faces are barely tested. No measured case had a halogen, a precursor or a large ligand, or was on Mo or a compound.", "In all 26 whole reactions that were checked against tabulated enthalpies (of metal halides, carbonyls and RuO₄), all four methods put the way from the gaseous precursor to the film too far uphill, by a mean 1.6 to 1.9 eV a molecule (47% to 57% of the mean size). Their spread doesn't show this error, and how it's shared among the steps is unknown.", "That check is of clean faces. Among spectators only two values were checked, water's binding among O on Ru and CO's barrier to burning among O on Rh (with 0.44 of a layer, against the measured 0.5), and the mean absolute error was 0.18 eV (20% of the mean size) in rev-vdW-DF2, 0.33 (37%) in r²SCAN+rVV10, 0.18 (21%) in optB88-vdW and 0.27 (30%) in RPBE. These are too few for a pass.", "A lower arrangement may exist. A fragment that is no step's reactant has seldom had such a start.", "Of 161 random states and tops on covered faces, a search twice as long from another seed found one lower by over 0.1 eV for 29 (18%), by 1.12 eV at most, and only a higher one for 25. It found one for 1 of the 2 that had none.", "In 14 random cases with no spin in the narrower cells, VASP's r²SCAN+rVV10 gave the saddles' heights over their two ends within 0.008 eV of this program's on average (1.0% of their mean size), and 0.04 eV at worst."], "search": "The learned potential PET-MAD relaxed 112 starts, and then 96 changes to the lowest. The starts brought the free molecule down onto the layer or into a hole in it, or took its poses from the clean face, so a lower form may lie behind a barrier. Some were set aside, as it broke up (10 starts); a spectator broke up (2 starts). Another learned potential relaxed the lowest again. DFT relaxed 5 of the proposed structures.", "reaction": "AlI3(g) → AlI3*", "its_energy_eV": {"covered": {"rev-vdW-DF2": -1.34, "r²SCAN+rVV10": -1.38, "optB88-vdW": -1.55, "RPBE": 0.8, "range": "2.35 eV, 185% of their mean size (0.21 eV without RPBE)", "signs": "differ, but only by RPBE's"}, "clean": {"rev-vdW-DF2": -2.18, "r²SCAN+rVV10": -2.13, "optB88-vdW": -2.28, "RPBE": -1.3}}, "rise_from_the_clean_face_eV": {"rev-vdW-DF2": 0.84, "r²SCAN+rVV10": 0.75, "optB88-vdW": 0.73, "RPBE": 2.09, "range": "1.36 eV, 123% of their mean size (0.11 eV without RPBE)", "signs": "agree"}, "entrance": "PET-MAD pressed the molecule through the layer onto the slab and lifted it off in several ways, and DFT relaxed only the highest point of the lowest one or two, with the height of its centre held and springs that keep its bonds from stretching far, which can raise it. A point whose layer then moved by over 0.8 Å is passed over, so the easiest way in may be lower. It lay 6.5 Å from the slab, and at 0.71 eV against the free molecule in rev-vdW-DF2. It was still 1.2 Å above the layer there, so that energy probably comes from bending the molecule or rearranging the layer, which weren't told apart. It may be a real cost of getting ready to bind, or may be the search's. The layer moved by up to 0.3 Å in that relaxation, so a point further in may lie higher.", "in_rev-vdW-DF2": {"bonded": "Al to 1 Al; I to 1 Al", "bonded_on_the_clean_face": "Al to 1 Al; I to 1 Al (×2)", "bonds_to_the_slab_Å": {"Al1–Al(s)": [2.58], "I2–Al(s)": [2.84]}, "own_bonds_Å": {"Al1–I2": 2.67, "Al1–I3": 2.57, "Al1–I4": 2.56}, "bader_charge_e": "not given, as its basins were doubtful", "work_function_eV": {"the_layer_alone": 3.61, "with_it": 3.96}, "wavenumbers_cm-1": "27 36 39 43 55 62 71 80 111 249 307 320", "to_the_nearest_spectators_Å": ["I2–H(l) 2.77", "I4–H(l) 2.97", "I3–H(l) 3.10"], "structure_Å": "Al1 0.00 0.00 2.13; I2 2.37 -1.04 2.78; I3 -1.70 -1.55 3.28; I4 -0.14 2.31 3.21; Al(s) -0.09 0.07 -0.44; Al(s) 2.67 -0.86 -0.04; H(l) 3.21 1.45 1.93; H(l) -0.72 5.23 3.27; H(l) -4.43 -0.08 3.22"}, "notes": ["Some of the clean face's values are from a cell of another width."], "doubts": ["Some of these results are doubtful; see the notes after them."], "notes_on_the_results": {"doubts": ["In rev-vdW-DF2 1 of 5 starts of AlI3* on the clean face didn't stay as they were. The lowest of those became AlI2* + I*, 0.08 eV above the given state, which may be short-lived."]}, "run_times": ["a search for a fragment's layers with the learned potential PET-MAD (250 atoms): 6,349 s on 16 vCPUs (AMD EPYC).", "anneals by molecular dynamics, and relaxations with a learned potential, and not DFT (166 atoms): 135 s on one shared H100.", "relaxations with a learned potential, and not DFT, 2 runs (166 to 170 atoms): 3 to 4 s each on one shared H100.", "rev-vdW-DF2 relaxation of a slab in our DFT code, 10 runs (166 to 170 atoms): 133 to 561 s each on 16 vCPUs (AMD EPYC, Intel Xeon).", "rev-vdW-DF2 single point on a slab in our DFT code, with a search for lower electronic states, 6 runs (166 to 170 atoms): 59 to 1,068 s each on 16 vCPUs (AMD EPYC, Intel Xeon).", "a search for a fragment's poses with the learned potential PET-MAD (114 atoms): 741 s on 16 vCPUs (AMD EPYC).", "a search for a fragment's poses among spectators with the learned potential PET-MAD (170 atoms): 2,723 s on 16 vCPUs (AMD EPYC).", "r²SCAN+rVV10 single point on a slab in our DFT code, with a search for lower electronic states, 4 runs (166 to 170 atoms): 267 to 533 s each on 16 vCPUs (AMD EPYC, Intel Xeon).", "optB88-vdW single point on a slab in our DFT code, with a search for lower electronic states, 4 runs (166 to 170 atoms): 76 to 239 s each on 16 vCPUs (AMD EPYC, Intel Xeon).", "RPBE single point on a slab in our DFT code, with a search for lower electronic states, 4 runs (166 to 170 atoms): 63 to 399 s each on 16 vCPUs (AMD EPYC, Intel Xeon).", "rev-vdW-DF2 force constants of an adsorbate by finite differences in our DFT code (170 atoms): 1,278 s on 16 vCPUs (Intel Xeon).", "rev-vdW-DF2 relaxation with a molecule's height held in our DFT code, with the learned potential PET-MAD choosing the steps, 2 runs (170 atoms): 416 to 901 s each on 16 vCPUs (Intel Xeon)."]}